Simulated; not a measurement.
{"formula": "MgAl2TeSe3", "space_group": "P1", "property": "Pockels effect", "method": {"name": "r²SCAN perturbation theory for χ⁽²⁾, the Raman tensors and the Born charges, and r²SCAN+rVV10 finite displacements for the vibrations at Γ, in a clamped cell at 0 K and at low optical frequency", "program": "The DFT code, with our own scripts for combining those by Veithen, Gonze and Ghosez's formula", "known_error": "In our tests on ten bulk crystals with gaps over 1.5 eV in r²SCAN, a main entry was typically 16% from the measured one and 0.6 to 1.3 times it, but three or four times off against films of AlN and GaN, and other entries were rougher."}, "notes": ["r is in Voigt's notation, with x along a and y in the plane of a and b. Symmetry gives the entries that aren't listed, and all change sign in the inverted crystal.", "Each largest value is over all polarisations of the light and directions of the field. The field's sense, which isn't given, is the one that makes r positive, and its parts' signs follow that.", "A field E changes the refractive index n by −n³rE/2.", "The electrons' and the ions' parts are given for the six largest entries only.", "The values leave out spin–orbit coupling.", "The remaining notes are on the crystal's structure and ground state.", "The gap in r²SCAN+rVV10 is typically 20 to 30% too narrow, by our tests."], "values": {"largest_r_pm_per_V": 2.85, "largest_n3r_pm_per_V": 35.8, "largest_n3r_over_the_permittivity_along_the_field_pm_per_V": 4.55, "of_the_largest_r": {"light_polarised": "at θ = 52° from z and φ = 148° from x", "field": "at θ = 58° from z and φ = 140° from x", "electrons_part_pm_per_V": 2.56, "ions_part_pm_per_V": 0.29, "clamped_permittivity_along_the_field": 7.87, "vibrations_that_give_most": [{"frequency_cm-1": 82, "part_pm_per_V": 0.41, "kinetic_energy": "70% on Se and 19% on Te"}, {"frequency_cm-1": 129, "part_pm_per_V": 0.25, "kinetic_energy": "89% on Se"}]}, "r_pm_per_V": {"r41": -1.91, "r52": -1.86, "r63": -1.67, "r11": -0.78, "r53": -0.69, "r23": -0.61, "r31": -0.58, "r51": 0.37, "r42": -0.34, "r13": 0.3, "r33": -0.28, "r32": 0.22, "r43": 0.16, "r62": -0.12, "r12": 0.1, "r21": 0.05, "r22": -0.02, "r61": 0.02}, "electrons_parts_pm_per_V": {"r41": -1.77, "r52": -1.78, "r63": -1.83, "r11": -0.51, "r53": -0.51, "r23": -0.57}, "ions_parts_pm_per_V": {"r41": -0.14, "r52": -0.08, "r63": 0.15, "r11": -0.27, "r53": -0.17, "r23": -0.04}, "refractive_indices_for_light_polarised": {"at θ = 78° from z and φ = −94° from x": 2.297, "at θ = 78° from z and φ = −2° from x": 2.299, "at θ = 17° from z and φ = 131° from x": 2.338}}, "structure": {"cell": {"a": 5.813, "b": 5.918, "c": 6.777, "alpha": 114.17, "beta": 114.57, "gamma": 91.13}, "sites": [["Mg", "1a", 0, 0, 0], ["Al", "1a", 0.2155, 0.739, 0.4786], ["Al", "1a", 0.4734, 0.5148, 0.9916], ["Te", "1a", 0.5923, 0.1392, 0.7078], ["Se", "1a", 0.1052, 0.6082, 0.7261], ["Se", "1a", 0.372, 0.4054, 0.2553], ["Se", "1a", 0.8476, 0.8663, 0.2523]], "relaxed_in": "r²SCAN+rVV10", "starting_structure": "a calculated one from the Open Quantum Materials Database"}, "ground_state": {"method": "r²SCAN+rVV10", "program": "dft", "energy_above_hull_meV_per_atom": 11, "magnetic_order": "none"}, "notes_on_the_results": {"notes": ["The electrons' response keeps r²SCAN's own gap, which is about 2.8 eV on its k-mesh, though a mesh can miss the band edges. The cell is clamped, as above its acoustic resonances, so the part that a piezoelectric strain adds is left out.", "The product n³r is largest for about the same light and field as r.", "The ratio of n³r to the clamped permittivity along the field is largest for about the same light and field as r."]}, "run_times": {"this_property": ["r²SCAN DFPT Raman tensors and χ⁽²⁾ with their ground state (7 atoms, 4×4×4 k-mesh, further k-points of its own for the field's response): 5.7 min on 16 vCPUs (Intel Xeon).", "r²SCAN+rVV10 finite-difference Γ-point phonons with their ground state (7 atoms, 100 k-points): 3.5 min on 16 vCPUs (Intel Xeon).", "r²SCAN DFPT permittivity and Born charges with their ground state (7 atoms, 100 k-points, further k-points of its own for the field's response): 27 s on 16 vCPUs (AMD EPYC).", "Together these used 2.6 vCPU-hours."]}}